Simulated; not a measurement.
{"formula": "CePt4In", "space_group": "F-43m", "property": "Bader charges", "method": {"name": "r²SCAN, with Bader's analysis of the density", "program": "our DFT code", "known_error": "In our tests on over 100 crystals, our DFT code's and VASP's mean charges of an element differed by 0.01 e in the median, and by about 0.3 e at most, in perchlorates, where our DFT code's match a calculation with all the electrons."}, "notes": ["A Bader charge is not an oxidation state: in a salt it's usually smaller, and in an alloy it also counts how the atoms share the space.", "Our own script averages the atoms' charges, and gives any maximum of the density on a bond between two like atoms of a non-metal or metalloid to those atoms.", "Electrons between the atoms, as in an electride, count as an atom's unless the density has a maximum there.", "The values leave out spin–orbit coupling.", "The remaining notes are on the crystal's structure and ground state.", "r²SCAN leaves the 4f electron of trivalent Ce at the Fermi level, which can make an insulator a metal. A partly filled 4f shell has several states in r²SCAN, and a calculation can end in one that is up to 0.1 eV per atom above the lowest."], "caution": "The crystal's structure or ground state is in some doubt; see the notes after the results.", "structure": {"cell": {"a": 7.621}, "sites": [["Ce", "4a", 0, 0, 0], ["Pt", "16e", 0.6244, 0.6244, 0.6244], ["In", "4c", 0.25, 0.25, 0.25]], "relaxed_in": "r²SCAN", "starting_structure": "a calculated one from the Materials Project"}, "values": {"mean_charges_e": {"Ce": 1.66, "Pt": -0.58, "In": 0.66}, "mean_basin_volumes_Å3": {"Ce": 18.0, "Pt": 18.7, "In": 17.8}}, "ground_state": {"method": "r²SCAN", "program": "our DFT code", "energy_above_hull_meV_per_atom": 7, "magnetic_order": "none", "kind_of_order_is_decided_in_this_method": false}, "notes_on_the_results": {"notes": ["The remaining notes are on the crystal's structure and ground state.", "A rougher run with a net moment of 1 μB held in the primitive cell lay 13.4 meV per atom lower, so a state with moments probably lies lower."]}, "run_times": {"this_property": ["Our DFT code, r²SCAN single point with Bader charges (6 atoms, 9×9×9 k-mesh): 33 s on 4 vCPUs (AMD EPYC)."]}}